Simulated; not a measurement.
{"formula": "TlPb2InBr6", "space_group": "R3", "property": "effective masses", "method": {"name": "r²SCAN+rVV10 without spin–orbit coupling or phonons, as the bare bands' conductivity masses, averaged over each edge's carriers at 300 K", "program": "The DFT code and BoltzTraP2 26.3.1", "known_error": "Without spin–orbit coupling, masses in compounds of Tl, Pb, Bi, Po or At can be far off, and in our tests on two lead chalcogenides were about four times the measured ones or more."}, "notes": ["A carrier's mass is the harmonic mean over directions.", "The distance to the next band is the least at one k-point, among the states within 0.1 eV of the edge.", "Spin–orbit coupling on its heavy atoms can change the masses markedly.", "Coordinates of k are in the reciprocal axes of the conventional cell.", "The remaining notes are on the crystal's structure and ground state.", "Without spin–orbit coupling, the gap in r²SCAN+rVV10 of a halide of Tl or Pb is typically about 10% too narrow.", "With spin–orbit coupling a gap in r²SCAN+rVV10 is usually too narrow, so it needn't be nearer the real one than the gap without."], "caution": "The crystal's structure or ground state is in some doubt; see the notes after the results.", "structure": {"cell": {"a": 8.247, "c": 18.648}, "sites": [["Tl", "3a", 0, 0, 0], ["Pb", "3a", 0, 0, 0.23], ["Pb", "3a", 0, 0, 0.7293], ["In", "3a", 0, 0, 0.5012], ["Br", "9b", 0.0777, 0.7115, 0.7977], ["Br", "9b", 0.0768, 0.3732, 0.2939]], "relaxed_in": "r²SCAN+rVV10", "starting_structure": "a calculated one from the Alexandria database"}, "values": {"electron_mass_mₑ": 1.2, "electron_masses_by_direction_mₑ": {"in the ab plane": 0.91, "along c": 2.7}, "electron_density_of_states_mass_mₑ": 7.4, "effective_density_of_conduction_states_at_300_K_per_cm3": 5e+20, "conduction_bottom_at": "near k = (0.15, 0.15, 0.06)", "distance_to_the_next_conduction_band_eV": 0.0, "hole_mass_mₑ": 2.4, "hole_masses_by_direction_mₑ": {"in the ab plane": 2.8, "along c": 1.8}, "hole_density_of_states_mass_mₑ": 2.3, "effective_density_of_valence_states_at_300_K_per_cm3": 8.7e+19, "valence_top_at": "zone-boundary point k = (0, 0, 1.5)", "distance_to_the_next_valence_band_eV": 0.43}, "ground_state": {"method": "r²SCAN+rVV10", "program": "dft", "energy_above_hull_meV_per_atom": 68, "magnetic_order": "none"}, "notes_on_the_results": {"notes": ["The remaining notes are on the crystal's structure and ground state.", "The crystal's relaxation moved far from the starting structure."]}, "run_times": {"this_property": ["r²SCAN+rVV10 single point with band energies, 2 runs (10 atoms, 3×3×3 k-mesh): 10 s (bands at 1 k-point) and 22 s (bands at 30 k-points) on 4 vCPUs (Intel Xeon).", "r²SCAN+rVV10 single point with band energies, 5 runs (10 atoms, 3×3×3 k-mesh): from 19 s (bands at 264 k-points) to 64 s (bands at 320 k-points) on 16 vCPUs (Intel Xeon), summing to 2.9 min.", "BoltzTraP2, band interpolation and Boltzmann transport (10 atoms, 5 bands, 751 irreducible k-points): 26 s on 4 vCPUs (Intel Xeon).", "Together these used 51 vCPU-minutes."]}}